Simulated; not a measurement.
{"formula": "Hg2GeSe4", "space_group": "I-4", "property": "Raman spectrum", "method": {"name": "harmonic modes at Γ, from force constants by displacements in r²SCAN+rVV10, and Born charges and Raman tensors by perturbation theory in r²SCAN, with Placzek's formula for a powder's areas at 532 nm and 300 K, off resonance", "program": "The DFT code, with our own scripts for the modes, their symmetries and their areas", "known_error": "In our tests on 40 insulators, half of 110 measured Raman lines were met within 1.4%, and nine in ten within 7%; the line of largest area was the one that is measured strongest in 8 of 10 crystals (whose spectra we took from memory), and no efficiency was set against a measured one."}, "notes": ["Strongest means of largest area. Widths aren't calculated, and a narrow line may stand taller.", "Only a few kinds of bond are examined in naming a mode's motion, so it may also stretch others.", "Stability away from Γ wasn't calculated.", "The values leave out spin–orbit coupling.", "The remaining notes are on the crystal's structure and ground state.", "Without spin–orbit coupling, a narrow gap in r²SCAN+rVV10 of a compound of Sb, Te, Hg or Tl can be too wide as well as too narrow.", "With spin–orbit coupling a gap in r²SCAN+rVV10 is usually too narrow, so it needn't be nearer the real one than the gap without."], "caution": "Some of these results are doubtful; see the notes after them.", "values": {"lines_allowed_by_symmetry": 13, "strongest_line_cm-1": 136, "strongest_line_percent_of_area": 37, "strongest_line_efficiency_1e-9_per_cm_per_sr": 13000, "total_efficiency_1e-9_per_cm_per_sr": 36000, "lines": [{"frequency_cm-1": 35, "symmetry": "E", "area_percent_of_strongest": null, "kinetic_energy_and_motion": "Hg 80%, Se 19%"}, {"frequency_cm-1": 47, "symmetry": "B", "area_percent_of_strongest": null, "kinetic_energy_and_motion": "Hg 86%"}, {"frequency_cm-1": 51, "symmetry": "B", "area_percent_of_strongest": 44, "kinetic_energy_and_motion": "Hg 45%, Se 40%"}, {"frequency_cm-1": 82, "symmetry": "E", "area_percent_of_strongest": 19, "kinetic_energy_and_motion": "Se 45%, Hg 32%, Ge 24%"}, {"frequency_cm-1": 136, "symmetry": "A", "area_percent_of_strongest": 100, "kinetic_energy_and_motion": "Se 100%; turns GeSe₄ groups"}, {"frequency_cm-1": 137, "symmetry": "E", "area_percent_of_strongest": 22, "kinetic_energy_and_motion": "Se 78%, Hg 20%; stretches Hg–Se"}, {"frequency_cm-1": 161, "symmetry": "E", "area_percent_of_strongest": 6, "kinetic_energy_and_motion": "Se 79%, Hg 17%; stretches Hg–Se"}, {"frequency_cm-1": 162, "symmetry": "B", "area_percent_of_strongest": 9, "kinetic_energy_and_motion": "Se 95%; bends GeSe₄ groups"}, {"frequency_cm-1": 165, "symmetry": "B", "area_percent_of_strongest": 6, "kinetic_energy_and_motion": "Se 81%; bends GeSe₄ groups"}, {"frequency_cm-1": 167, "symmetry": "A", "area_percent_of_strongest": "<1", "kinetic_energy_and_motion": "Se 100%; bends GeSe₄ groups"}, {"frequency_cm-1": 198, "symmetry": "A", "area_percent_of_strongest": 53, "kinetic_energy_and_motion": "Se 100%; stretches Ge–Se symmetrically"}, {"frequency_cm-1": 255, "symmetry": "E", "area_percent_of_strongest": 11, "kinetic_energy_and_motion": "Ge 60%, Se 40%; stretches Ge–Se antisymmetrically"}, {"frequency_cm-1": 279, "symmetry": "B", "area_percent_of_strongest": 2, "kinetic_energy_and_motion": "Ge 65%, Se 34%; stretches Ge–Se antisymmetrically"}], "optical_modes_by_where_symmetry_allows_them": {"Raman": "3A", "Raman and infrared": "5B + 5E"}, "mean_electronic_permittivity": 9.42}, "structure": {"cell": {"a": 5.723, "c": 11.285}, "sites": [["Hg", "2a", 0, 0, 0], ["Hg", "2c", 0, 0.5, 0.25], ["Ge", "2b", 0, 0, 0.5], ["Se", "8g", 0.1909, 0.2611, 0.632]], "relaxed_in": "r²SCAN+rVV10", "starting_structure": "a measured one from the Crystallography Open Database"}, "ground_state": {"method": "r²SCAN+rVV10", "program": "dft", "energy_above_hull_meV_per_atom": 0, "magnetic_order": "none"}, "notes_on_the_results": {"notes": ["Its lines under 50 cm⁻¹ aren't counted among the strongest, in the shares or in the efficiencies. They lie close to the laser's own line, and their areas go nearly as the inverse square of an unsure frequency. As calculated, and in percent of the strongest line above 50 cm⁻¹, those areas are 9 at 35 and 12 at 47 cm⁻¹.", "A spectrum might not resolve the strongest and the line at 136.8 cm⁻¹. As one line, they would have an efficiency of 16255 × 10⁻⁹ per cm and steradian, but only vibrations that symmetry makes equal count as one line here.", "In the vibration at 136 cm⁻¹, with the largest move of an atom taken as 0.1 Å, the first-order changes of length include +0.02 Å for Ge–Se (2.38 Å long) and +0.04 to +0.06 Å for Hg–Se (2.67 to 2.69 Å long).", "For the three strongest lines above 50 cm⁻¹, the sites with at least 15% of the kinetic energy are: Se (100%) in the A line at 136 cm⁻¹; Se (100%) in the A line at 198 cm⁻¹; Se (40%) and Hg2 (33%) in the B line at 51 cm⁻¹. An element's sites are numbered in the structure's order.", "With a least direct gap of only 0.77 eV in r²SCAN+rVV10, the Raman strengths are rough, and in our test a gap of 1.2 eV gave ZnO the wrong strongest line. They grow fast as a gap narrows, so any error in the gap shows in them, and a laser of 2.33 eV that is near the real gap, or above it, gives other strengths, by resonance.", "Polar modes are given at their transverse frequencies, with only the Raman area that is scattered within about 15 cm⁻¹ of those. Their longitudinal and oblique waves scatter at other frequencies, up to 290 cm⁻¹, and are left out of the lines, the total and the shares.", "The remaining notes are on the crystal's structure and ground state.", "An estimate puts this formula's other structure higher. It rests on a stored DFT result in the DFT code's r²SCAN, shifted by a fit to the scale of the DFT code's r²SCAN+rVV10. Only the shift depends on a structure that a learned potential relaxed."]}, "run_times": {"this_property": ["r²SCAN+rVV10 finite-difference Γ-point phonons with their ground state (7 atoms, 200 k-points): 91 s on 16 vCPUs (AMD EPYC).", "r²SCAN DFPT permittivity and Born charges with their ground state (7 atoms, 200 k-points, further k-points of its own for the field's response): 47 s on 16 vCPUs (AMD EPYC).", "r²SCAN DFPT Raman tensors and χ⁽²⁾ with their ground state (7 atoms, 4×4×4 k-mesh, 9×9×9 k-mesh for the density and further k-points of its own for the field's response): 11 min on 16 vCPUs (AMD EPYC).", "Together these used 3.4 vCPU-hours."]}}